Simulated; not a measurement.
{"formula": "NiTiO3", "space_group": "R-3", "property": "the optical frequencies, with the atoms that move in each", "method": {"name": "lattice dynamics at Γ, starting from the crystal as relaxed in LAK", "program": "VASP 6.6.1", "run_in": "LAK", "as_run": ["VASP calculated the vibrations at Γ from displacements in LAK, for the relaxed crystal, in its magnetic order."], "in_general": "The harmonic frequencies at the zone centre of the primitive cell are calculated in the ground state's own method and magnetic order, for a metal or an insulator. They leave out the longitudinal shift, anharmonicity and the rest of the zone, so they can't show that a crystal is stable. Against 15 or more crystals' measurements, r²SCAN's and HSE06's highest frequency was typically 2 or 3% off, more if soft. Our DFT code gives the force constants, or VASP the forces on displaced atoms, from which our own scripts take them. The scripts impose the crystal's symmetry and the acoustic sum rule, and find the modes."}, "notes": ["VASP calculated the vibrations at Γ from displacements in LAK, for the relaxed crystal, in its magnetic order."], "structure": {"cell": {"a": 5.07, "c": 13.917}, "sites": [["Ni", "6c", 0, 0, 0.15], ["Ti", "6c", 0, 0, 0.3571], ["O", "18f", 0.0164, 0.7011, 0.2533]], "relaxed_in": "LAK", "starting_structure": "a measured one from the Crystallography Open Database"}, "values": {"lowest_optical_vibration_at_Γ_in_cm⁻¹": 194, "highest_vibration_at_Γ_without_the_longitudinal_shift_in_cm⁻¹": 699}, "notes_on_the_results": {"notes": ["Optical vibrations at Γ in cm⁻¹, each with the element that has the largest share of its kinetic energy: 194 (81% Ni), 227 (×2, 92% Ni), 234 (×2, 47% Ni), 245 (80% Ti), 287 (56% Ni), 291 (×2, 95% O), 301 (×2, 79% O), 329 (×2, 49% Ti), 373 (59% O), 390 (99% O), 427 (×2, 94% O), 461 (×2, 71% O), 469 (99% O), 483 (74% O), 534 (×2, 87% O), 604 (×2, 86% O), 677 (96% O), 699 (98% O). In a polar crystal these are the transverse frequencies.", "Each element's frequency in cm⁻¹, if one of its atoms moved in every primitive cell, all in step, with the other atoms held, as a root mean square over sites and directions: Ni 223, Ti 337 and O 457. The root mean square of all the frequencies at Γ, with the three acoustic ones as zero, is 398 cm⁻¹."]}, "run_times": {"this_calculation": ["VASP, LAK forces in one displaced cell for Γ phonons, 10 runs (10 atoms, 162 k-points, spin-polarised): 6.5 to 18 min each on 16 vCPUs, summing to 97 min."]}}